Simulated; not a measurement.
{"material": "amorphous Hf₇₉Y₂₁ oxynitride with 8% N", "nominal_atomic_percent": {"Hf": 27.99, "N": 5.17, "O": 59.4, "Y": 7.44}, "how_its_cells_were_made": "The learned potential PET-MAD-S 1.6 cooled 6 melts of about 97 atoms (starting temperature 4100 to 4500 K) at 97 to 270 K/ps, with its pressure corrected to DFT's, to 45% of their starting temperature, and then to 300 K in a few ps. VASP, in r²SCAN+rVV10 without spin, then relaxed each glass's atoms and volume at 0 K. Springs kept the hot anions from pairing. So fast a quench leaves more disorder than a real glass has, and the composition may really crystallise or unmix.", "cells": 6, "density": {"method": "The volume that VASP's r²SCAN+rVV10 gave after the learned potential's quench.", "known_error": "It was 4% from the measured density (root mean square) in 45 oxide glasses and dense films.", "g_per_cm3": 8.7}, "thermal_conductivity": {"method": "Calculated by the harmonic theory of Allen and Feldman, in r²SCAN+rVV10 without spin, by our plane-wave PAW DFT code. That relaxed each cell's atoms again at its volume, to 0.003 eV/Å, and found its force constants by perturbation theory, at 500 eV and Γ. They were interpolated to 4×4×4 wavevectors, with the long-ranged forces of the Born charges. A mode's diffusivity sums its couplings to the others by the heat flux, and we gave that sum's delta function a Gaussian's standard deviation of 1 to 1.2 meV, which is four spacings of the lower half of the modes. The modes have Bose–Einstein statistics, and the structure is frozen at every temperature. Anharmonicity, the long free paths of sound waves, any electrons' heat and a film's interfaces are left out.", "known_error": "It usually reads low, and it failed its check on films. For about 55 bulk oxide glasses at room temperature, it gave a median 0.8 of the measured value, and 0.65 to 1.1 for eight in ten. About a quarter of those were measured as diffusivities, which we multiplied by our own heat capacities. For 19 oxide and nitride films the median was 0.8 too, but that range was 0.5 to 1.6, and it predicted the changes between one laboratory's films no better than assuming none. In–Zn and In–Ga–Zn oxides read 0.45 to 0.75, and no oxide of Hf or Zr could be checked. Other temperatures are nearly unchecked, and the cold values can be much lower still, as Si₃N₄'s was at 100 K.", "numerical_tests": "In tests on three to fourteen oxide cells each, other k-points, a higher cutoff or HSE06 moved the value at 300 K by under 2%. Twice the atoms moved Al₂O₃'s by 2%, and SiO₂'s by −1 ± 8%. VASP's force constants, with our own sum, agreed within 3% in two cells.", "cautions": ["Some of these results are doubtful; see the notes after them."], "at_300_k_w_per_m_k": 0.852, "its_standard_error_over_the_cells": 0.01, "by_cell_at_300_k_w_per_m_k": {"1": 0.802, "2": 0.839, "3": 0.842, "4": 0.851, "5": 0.898, "6": 0.882}, "thermal_diffusivity_at_300_k_mm2_per_s": 0.341, "by_temperature_w_per_m_k": {"100 K": 0.43, "150 K": 0.589, "200 K": 0.708, "250 K": 0.793, "300 K": 0.852, "400 K": 0.926, "500 K": 0.967, "600 K": 0.991}, "notes_on_the_results": {"cautions": ["In cell 1, some interpolated modes away from Γ are imaginary, and are left out."]}}, "minimum_thermal_conductivity": {"method": "Cahill and Pohl's formula, for comparison, with the speeds of sound from Voigt's averages of VASP's r²SCAN+rVV10 elastic constants. For those a learned potential proposed how the ions follow a strain.", "known_error": "For about 75 oxides and nitrides, the value at 300 K was a median 1.0 times the measured one, and 0.7 to 1.6 for eight in ten. Such cells' Young's moduli average about a fifth under the measured ones, so the speeds are probably a tenth low.", "longitudinal_and_transverse_speeds_km_per_s": [4.99, 2.58], "at_300_k_w_per_m_k": 0.93, "at_high_temperature_w_per_m_k": 1.0}, "thermodynamics": {"method": "Our harmonic sums over the same r²SCAN+rVV10 modes of our DFT code, at constant volume.", "known_error": "They weren't checked against measurements. They leave out anharmonicity, expansion, the glass transition and the configurational entropy.", "heat_capacity_j_per_g_k": {"100 K": 0.124, "150 K": 0.183, "200 K": 0.229, "250 K": 0.262, "300 K": 0.287, "400 K": 0.318, "500 K": 0.336, "600 K": 0.346}, "vibrational_entropy_at_300_k_j_per_k_and_mole_of_atoms": 20.8, "zero_point_energy_mev_per_atom": 65.5}, "vibrations": {"method": "Our sums over the same harmonic r²SCAN+rVV10 modes and Allen–Feldman diffusivities of our DFT code, with the cells pooled. A participation ratio is 1 where all atoms share a mode's energy equally.", "known_error": "They weren't checked against measurements. In four cells of various glasses, VASP's wavenumbers agreed within about 5 cm⁻¹ (root mean square). So small a cell describes the lowest band poorly, and overstates a localised mode's participation ratio.", "columns": ["per cent of the modes", "their mean diffusivity in mm²/s", "per cent of the conductivity at 300 K", "their mean participation ratio at Γ", "per cent of the infrared intensity at Γ, by the Born charges of every cell"], "by_wavenumber_per_cm": {"0 to 50": [1.9, 0.818, 5.9, 0.19, 0.2], "50 to 100": [8.3, 0.479, 15.0, 0.25, 0.9], "100 to 150": [11.1, 0.395, 16.3, 0.27, 1.7], "150 to 200": [9.3, 0.351, 11.7, 0.32, 3.3], "200 to 250": [8.5, 0.264, 7.8, 0.35, 8.2], "250 to 300": [7.3, 0.268, 6.4, 0.35, 12.7], "300 to 350": [6.5, 0.309, 6.3, 0.34, 15.6], "350 to 400": [6.6, 0.331, 6.4, 0.32, 14.1], "400 to 450": [6.8, 0.322, 6.0, 0.31, 12.5], "450 to 500": [7.1, 0.305, 5.5, 0.32, 8.7], "500 to 550": [6.7, 0.286, 4.4, 0.29, 7.3], "550 to 600": [5.4, 0.283, 3.2, 0.29, 6.2], "600 to 650": [4.2, 0.277, 2.2, 0.26, 3.3], "650 to 700": [3.2, 0.247, 1.4, 0.24, 1.5], "700 to 750": [3.4, 0.193, 1.0, 0.2, 1.4], "750 to 800": [2.3, 0.122, 0.4, 0.12, 1.3], "800 to 850": [0.9, 0.058, 0.1, 0.06, 0.7], "850 to 900": [0.4, 0.041, 0.0, 0.02, 0.3]}}, "dielectric_response": {"method": "Perturbation theory in r²SCAN+rVV10 by our DFT code, on a shifted 2×2×2 mesh, with the ions' part from the harmonic modes at Γ. One soft mode can dominate that part in a cell, so these are medians over every cell.", "known_error": "These weren't themselves checked against measurements. In 356 oxide cells both constants were a median 2% above those of a method in VASP, whose static constant erred by about 25% against measured oxides. That one was 1.6 to 1.8 times too high for five of nine films with much La or Zr, and only 0.4 to 0.6 of the four highest measured constants, those of Nb₂O₅, SrTa₂O₆, LaLuO₃ and a bismuth borate.", "electronic_dielectric_constant": 4.53, "static_dielectric_constant": 21.8, "mean_born_charges_e": {"Hf": 4.89, "N": -3.11, "O": -2.53, "Y": 3.91}}, "notes_on_the_results": {"remarks": ["1 of the 6 melts showed Bragg peaks at first, and ended amorphous only when cooled again, faster."]}, "run_times": ["r²SCAN+rVV10 relaxation, perturbation theory with a field and Allen–Feldman sums in our DFT code, 6 runs (96 to 101 atoms): 765 to 926 s each on 16 vCPUs (AMD EPYC)."]}